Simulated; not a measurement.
{"formula": "CaGa2Al2", "space_group": "I4/mmm", "property": "electric field gradients and quadrupole couplings", "method": {"name": "r²SCAN", "program": "dft", "known_error": "In our tests on 74 crystals, 83 quadrupole couplings of various elements lay typically 10% from the measured ones, and within 25% four times in five, though small ones can be far off."}, "notes": ["The gradients are for atoms at rest. Vzz is the tensor's principal value of largest size. A coupling is the size of eQVzz/h, for the isotope's tabulated quadrupole moment Q (Stone, IAEA, INDC(NDS)-0833, 2021)."], "caution": "Some of these results are doubtful; see the notes after them.", "structure": {"cell": {"a": 4.234, "c": 10.99}, "sites": [["Ca", "2a", 0, 0, 0], ["Ga", "4e", 0, 0, 0.3876], ["Al", "4d", 0, 0.5, 0.25]], "relaxed_in": "r²SCAN", "starting_structure": "a measured one from the Crystallography Open Database"}, "values": {"sites": {"Ca": {"Vzz_1e21_V_per_m2": 0.69, "asymmetry": 0.0, "isotope": "43Ca", "quadrupole_coupling_size_MHz": 0.679, "highest_NQR_line_MHz": 0.146}, "Ga": {"Vzz_1e21_V_per_m2": 0.22, "asymmetry": 0.0, "isotope": "69Ga", "quadrupole_coupling_size_MHz": 0.903, "highest_NQR_line_MHz": 0.452}, "Al": {"Vzz_1e21_V_per_m2": -1.21, "asymmetry": 0.0, "Vzz_axis": "along c", "isotope": "27Al", "quadrupole_coupling_size_MHz": 4.3, "highest_NQR_line_MHz": 1.29}}}, "ground_state": {"method": "r²SCAN", "program": "dft", "energy_above_hull_meV_per_atom": 0, "magnetic_order": "none"}, "notes_on_the_results": {"notes": ["By Löwdin's projections, Al's p orbital along the axis of Vzz holds 0.76 electrons, and the two across it 0.64 each on average. These counts move charge from anions to cations, so they compare only between sites with like neighbours, and to about 0.03 electron. So small an imbalance says little about the gradient.", "At Ca and Ga, a coarser mesh of k-points may change the gradient by up to a quarter, or by 0.04 × 10²¹ V/m² where it is small."]}, "run_times": {"this_property": ["r²SCAN single point with electric field gradients, 2 runs (5 atoms): 13 s (1,944 k-points) and 19 s (4,000 k-points) on 4 vCPUs (Intel Xeon).", "r²SCAN single point (5 atoms, 864 k-points): 8 s on 4 vCPUs (Intel Xeon).", "Together these used 2.7 vCPU-minutes."]}}